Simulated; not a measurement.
{"formula": "Ag6ZnSn", "space_group": "Amm2", "property": "Bader charges", "method": {"name": "r²SCAN, with Bader's analysis of the density", "program": "our DFT code", "known_error": "In our tests on over 100 crystals, our DFT code's and VASP's mean charges of an element differed by 0.01 e in the median, and by about 0.3 e at most, in perchlorates, where our DFT code's match a calculation with all the electrons."}, "notes": ["Sites are numbered by element in the order of the structure's list, and are given only where an element's atoms differ by 0.05 e or more.", "A Bader charge is not an oxidation state: in a salt it's usually smaller, and in an alloy it also counts how the atoms share the space.", "Our own script averages the atoms' charges, and gives any maximum of the density on a bond between two like atoms of a non-metal or metalloid to those atoms.", "Electrons between the atoms, as in an electride, count as an atom's unless the density has a maximum there.", "The values leave out spin–orbit coupling.", "The remaining notes are on the crystal's structure and ground state.", "r²SCAN puts grey tin, the reference for Sn, about 0.1 eV per atom too far below white tin, the metal (against the real difference in Mehl et al., arXiv:2010.07168). So a metal's formation energy can be about 0.1 eV too high for each Sn atom, as our fit to measured intermetallics also finds, with a wide scatter. That changes its energy above the hull only where elemental Sn is a competing phase."], "structure": {"cell": {"a": 4.216, "b": 8.153, "c": 8.229}, "sites": [["Ag", "2a", 0, 0, 0], ["Ag", "2b", 0.5, 0, 0.2457], ["Ag", "4d", 0, 0.245, 0.2475], ["Ag", "4e", 0.5, 0.2427, 0.4979], ["Zn", "2a", 0, 0, 0.48], ["Sn", "2b", 0.5, 0, 0.7489]], "relaxed_in": "r²SCAN", "starting_structure": "a calculated one from the Alexandria database"}, "values": {"mean_charges_e": {"Ag": -0.08, "Zn": 0.28, "Sn": 0.23}, "charges_of_unlike_sites_e": {"Ag1": -0.06, "Ag2": -0.04, "Ag3": -0.1, "Ag4": -0.1}, "mean_basin_volumes_Å3": {"Ag": 17.8, "Zn": 14.5, "Sn": 20.4}}, "ground_state": {"method": "r²SCAN", "program": "our DFT code", "energy_above_hull_meV_per_atom": 41, "magnetic_order": "none"}, "run_times": {"this_property": ["Our DFT code, r²SCAN single point with Bader charges (8 atoms, 576 k-points): 57 s on 4 vCPUs (AMD EPYC)."]}}